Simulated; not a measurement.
{"formula": "Sb2XeF14", "space_group": "P-1", "property": "Bader charges", "method": {"name": "r²SCAN+rVV10, with Bader's analysis of the density", "program": "our DFT code", "known_error": "In our tests on over 100 crystals, our DFT code's and VASP's mean charges of an element differed by 0.01 e in the median, and by about 0.3 e at most, in perchlorates, where our DFT code's match a calculation with all the electrons."}, "notes": ["Sites are numbered by element in the order of the structure's list, and are given only where an element's atoms differ by 0.05 e or more.", "A Bader charge is not an oxidation state: in a salt it's usually smaller, and in an alloy it also counts how the atoms share the space.", "Our own script averages the atoms' charges, and gives any maximum of the density on a bond between two like atoms of a non-metal or metalloid to those atoms.", "The values leave out spin–orbit coupling.", "The remaining notes are on the crystal's structure and ground state.", "In a crystal of molecules, the gap in r²SCAN+rVV10 was typically 35 to 45% narrower than by G₀W₀ in our tests."], "structure": {"cell": {"a": 7.822, "b": 8.051, "c": 9.302, "alpha": 68.31, "beta": 87.85, "gamma": 65.14}, "sites": [["Sb", "2i", 0.0094, 0.1727, 0.2082], ["Sb", "2i", 0.3063, 0.1187, 0.7293], ["Xe", "2i", 0.3121, 0.5431, 0.2526], ["F", "2i", 0.0864, 0.2673, 0.801], ["F", "2i", 0.1317, 0.9721, 0.1319], ["F", "2i", 0.1585, 0.3056, 0.1223], ["F", "2i", 0.1595, 0.011, 0.4017], ["F", "2i", 0.1664, 0.6875, 0.9827], ["F", "2i", 0.1629, 0.9621, 0.7132], ["F", "2i", 0.1498, 0.6349, 0.7211], ["F", "2i", 0.1885, 0.2867, 0.5231], ["F", "2i", 0.2066, 0.6411, 0.4097], ["F", "2i", 0.3958, 0.9311, 0.9336], ["F", "2i", 0.4356, 0.2654, 0.7381], ["F", "2i", 0.4888, 0.3971, 0.1472], ["F", "2i", 0.5028, 0.9532, 0.6557], ["F", "2i", 0.4898, 0.6305, 0.5837]], "relaxed_in": "r²SCAN+rVV10", "starting_structure": "a measured one from the Crystallography Open Database"}, "values": {"mean_charges_e": {"Sb": 3.4, "Xe": 2.39, "F": -0.66}, "charges_of_unlike_sites_e": {"F1": -0.71, "F2": -0.7, "F3": -0.7, "F4": -0.68, "F5": -0.7, "F6": -0.74, "F7": -0.67, "F8": -0.69, "F9": -0.54, "F10": -0.68, "F11": -0.71, "F12": -0.53, "F13": -0.69, "F14": -0.47}, "mean_basin_volumes_Å3": {"Sb": 8.3, "Xe": 19.2, "F": 14.8}}, "ground_state": {"method": "r²SCAN+rVV10", "program": "our DFT code", "energy_above_hull_meV_per_atom": 12, "magnetic_order": "none"}, "notes_on_the_results": {"notes": ["The remaining notes are on the crystal's structure and ground state.", "Its volume ends 9% smaller than in the measured structure from which it began. The calculation leaves out thermal and zero-point expansion."]}, "run_times": {"this_property": ["Our DFT code, r²SCAN+rVV10 single point with Bader charges (34 atoms, 80 k-points): 63 s on 16 vCPUs (Intel Xeon)."]}}